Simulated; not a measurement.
{"formula": "GeO2", "space_group": "C2", "property": "electric field gradients and quadrupole couplings", "method": {"name": "r²SCAN", "program": "dft", "known_error": "In our tests on 74 crystals, 83 quadrupole couplings of various elements lay typically 10% from the measured ones, and within 25% four times in five, though small ones can be far off."}, "notes": ["The gradients are for atoms at rest. Vzz is the tensor's principal value of largest size. A coupling is the size of eQVzz/h, for the isotope's tabulated quadrupole moment Q (Stone, IAEA, INDC(NDS)-0833, 2021). A site's number counts its element's sites in the structure's order.", "The remaining notes are on the crystal's structure and ground state.", "The gap in r²SCAN is typically 20 to 30% too narrow, by our tests."], "caution": "Some of these results are doubtful; see the notes after them.", "structure": {"cell": {"a": 5.175, "b": 8.785, "c": 8.563, "beta": 93.3}, "sites": [["Ge", "4c", 0.042, 0, 0.1875], ["Ge", "4c", 0.0474, 0.6654, 0.3148], ["O", "2a", 0, 0.0759, 0], ["O", "2b", 0, 0.7378, 0.5], ["O", "4c", 0.0485, 0.809, 0.8172], ["O", "4c", 0.1283, 0.1138, 0.6871], ["O", "4c", 0.1356, 0.505, 0.7393]], "relaxed_in": "r²SCAN", "starting_structure": "a calculated one from the Alexandria database"}, "values": {"sites": {"Ge1": {"Vzz_1e21_V_per_m2": 1.29, "asymmetry": 0.49, "isotope": "73Ge", "quadrupole_coupling_size_MHz": 6.1, "highest_NQR_line_MHz": 0.996}, "Ge2": {"Vzz_1e21_V_per_m2": -1.28, "asymmetry": 0.98, "isotope": "73Ge", "quadrupole_coupling_size_MHz": 6.08, "highest_NQR_line_MHz": 0.93}, "O1": {"Vzz_1e21_V_per_m2": 12.8, "asymmetry": 0.38, "Vzz_axis": "at 23° to its shortest bond (to Ge)", "isotope": "17O", "quadrupole_coupling_size_MHz": 7.94, "highest_NQR_line_MHz": 2.32}, "O2": {"Vzz_1e21_V_per_m2": 12.9, "asymmetry": 0.53, "Vzz_axis": "at 21° to its shortest bond (to Ge)", "isotope": "17O", "quadrupole_coupling_size_MHz": 7.97, "highest_NQR_line_MHz": 2.28}, "O3": {"Vzz_1e21_V_per_m2": 12.2, "asymmetry": 0.61, "Vzz_axis": "at 26° to its shortest bond (to Ge)", "isotope": "17O", "quadrupole_coupling_size_MHz": 7.52, "highest_NQR_line_MHz": 2.12}, "O4": {"Vzz_1e21_V_per_m2": 12.6, "asymmetry": 0.5, "Vzz_axis": "at 23° to its shortest bond (to Ge)", "isotope": "17O", "quadrupole_coupling_size_MHz": 7.79, "highest_NQR_line_MHz": 2.24}, "O5": {"Vzz_1e21_V_per_m2": 11.8, "asymmetry": 0.58, "Vzz_axis": "at 26° to its shortest bond (to Ge)", "isotope": "17O", "quadrupole_coupling_size_MHz": 7.29, "highest_NQR_line_MHz": 2.07}}}, "ground_state": {"method": "r²SCAN", "program": "dft", "energy_above_hull_meV_per_atom": 82, "magnetic_order": "none"}, "notes_on_the_results": {"notes": ["By Löwdin's projections, O1's p orbital along the axis of Vzz holds 1.48 electrons, and the two across it 1.80 each on average; O2's p orbital along the axis of Vzz holds 1.49 electrons, and the two across it 1.80 each on average; O4's p orbital along the axis of Vzz holds 1.49 electrons, and the two across it 1.80 each on average. These counts move charge from anions to cations, so they compare only between sites with like neighbours, and to about 0.03 electron. In our tests such counts followed large changes of a gradient, but not always those of about 10%.", "Where the asymmetry is near 1, Vzz's sign and axis say little.", "The remaining notes are on the crystal's structure and ground state.", "The crystal lies 82 meV per atom above another structure of this formula, one from the Materials Project in space group P4_2/mnm."]}, "run_times": {"this_property": ["r²SCAN single point with electric field gradients (12 atoms, 196 k-points): 19 s on 4 vCPUs (AMD EPYC).", "r²SCAN single point (12 atoms, 196 k-points): 26 s on 4 vCPUs (AMD EPYC).", "Together these used 3.0 vCPU-minutes."]}}